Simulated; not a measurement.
{"formula": "La2Y6Sc", "space_group": "P-6m2", "property": "Bader charges", "method": {"name": "r²SCAN, with Bader's analysis of the density", "program": "our DFT code", "known_error": "In our tests on over 100 crystals, our DFT code's and VASP's mean charges of an element differed by 0.01 e in the median, and by about 0.3 e at most, in perchlorates, where our DFT code's match a calculation with all the electrons."}, "notes": ["Sites are numbered by element in the order of the structure's list, and are given only where an element's atoms differ by 0.05 e or more.", "A Bader charge is not an oxidation state: in a salt it's usually smaller, and in an alloy it also counts how the atoms share the space.", "Our own script averages the atoms' charges, and gives any maximum of the density on a bond between two like atoms of a non-metal or metalloid to those atoms.", "The remaining notes are on the crystal's structure and ground state.", "r²SCAN can give a metal moments that are too large, or that the real one lacks, and can choose the wrong order."], "caution": "Some of these results are doubtful; see the notes after them.", "values": {"mean_charges_e": null}, "structure": {"cell": {"a": 3.626, "c": 26.763}, "sites": [["La", "2g", 0, 0, 0.3264], ["Y", "2g", 0, 0, 0.1011], ["Y", "2h", "1/3", "2/3", 0.2087], ["Y", "2h", "1/3", "2/3", 0.4366], ["Sc", "1c", "1/3", "2/3", 0]], "relaxed_in": "r²SCAN", "starting_structure": "a calculated one from the Alexandria database"}, "ground_state": {"method": "r²SCAN", "program": "our DFT code", "energy_above_hull_meV_per_atom": 86, "magnetic_order": "ferrimagnetic", "kind_of_order_is_decided_in_this_method": false}, "notes_on_the_results": {"notes": ["A run for this analysis departs from the ground state's: a moment differs by 0.44 μB. So one of the two isn't converged, or they are in different states. For that reason its figures, which follow, don't count as the crystal's values.", "Bader charges, in e, as each element's mean: La +0.00, Y +0.16 and Sc −0.66.", "The density has maxima away from the nuclei, whose 0.31 electrons per formula unit belong to no atom.", "Where an element's atoms differ, their charges by site are: Y1 +0.50, Y2 −0.07 and Y3 +0.05.", "The atoms' regions have mean volumes, in Å³, of: La 35.7, Y 32.5 and Sc 35.0.", "The remaining notes are on the crystal's structure and ground state.", "The magnetic order is undecided, since the lowest states are too close to rank with confidence."]}, "run_times": {"this_property": ["Our DFT code, r²SCAN single point with Bader charges (9 atoms, 392 k-points, spin-polarised): 7.6 min on 16 vCPUs (Intel Xeon)."]}}